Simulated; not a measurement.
{"formula": "PbSO4", "space_group": "Pnma", "property": "the electronic and static permittivities, Born charges and optical vibrations at Γ", "method": {"name": "the dielectric response, starting from the crystal as relaxed in r²SCAN0", "program": "our DFT code", "run_in": "r²SCAN0", "by_quantity": ["birefringence: r²SCAN0, of the electrons alone, at long wavelengths; in size", "refractive index: r²SCAN0, of the electrons alone, at long wavelengths"], "in_general": "Perturbation theory gives the electronic permittivity and, except in most magnets, the Born charges. Where it can't take the ground state's functional, another stands in. Harmonic vibrations give the ions' part. Against measurements, r²SCAN's electronic permittivity was typically 5% off (HSE06's 2%), at worst 31% high or 66% low, and the top frequency 3%. Across 120 crystals, r²SCAN's static permittivity was typically 4% off below 20, and 21% above. Our DFT code gives the electrons' response and force constants. A repeat uses VASP. Our own scripts take slopes where runs give only forces or Berry phases, impose symmetry and sum rules, find the modes, and apply Gonze and Lee's formulas.", "caveats": ["Our DFT code calculated the response to a field and the vibrations at Γ by perturbation theory in r²SCAN0, for the relaxed crystal. The force constants come from a coarser k-mesh than usual, and are corrected by the change that r²SCAN shows between the two. The field's k-mesh was a little too coarse. So the response is corrected by two thirds of the change that r²SCAN shows from that mesh to a converged one, since HSE06's electronic permittivity changed by about that share in our tests."]}, "caution": "Some of these results are doubtful; see the notes after them.", "values": {"electronic_permittivity": 3.26, "static_permittivity": null, "refractive_index": 1.807, "birefringence": 0.018, "lowest_optical_vibration_at_Γ_in_cm⁻¹": -14, "highest_vibration_at_Γ_without_the_longitudinal_shift_in_cm⁻¹": 1265, "highest_vibration_at_Γ_with_the_longitudinal_shift_in_cm⁻¹": 1278}, "structure": {"cell": {"a": 8.438, "b": 5.405, "c": 6.964}, "sites": [["Pb", "4c", 0.1954, 0.25, 0.1713], ["S", "4c", 0.0656, 0.25, 0.6809], ["O", "4c", 0.1943, 0.25, 0.539], ["O", "4c", 0.4099, 0.25, 0.9079], ["O", "8d", 0.0827, 0.0278, 0.8029]], "relaxed_in": "r²SCAN0", "starting_structure": "a measured one from the Crystallography Open Database"}, "notes_on_the_results": {"notes": ["Our DFT code calculated the response to a field and the vibrations at Γ by perturbation theory in r²SCAN0, for the relaxed crystal. The force constants come from a coarser k-mesh than usual, and are corrected by the change that r²SCAN shows between the two. The field's k-mesh was a little too coarse. So the response is corrected by two thirds of the change that r²SCAN shows from that mesh to a converged one, since HSE06's electronic permittivity changed by about that share in our tests. Uncorrected, its mean is 3.25.", "Electronic permittivity ε∞, with the ions held: 3.30 along a, 3.26 along b and 3.23 along c, with a mean of 3.26. Well below the gap and above the vibrations, the mean gives a refractive index of 1.807, and the birefringence is 0.018.", "Born charges in e, as means over directions: Pb +3.44 (principal values +3.16, +3.27 and +3.89), S +3.92 (principal values +3.63, +3.79 and +4.34), O1 −1.79 (principal values −2.76, −1.42 and −1.20), O2 −1.71 (principal values −2.90, −1.18 and −1.03), O3 −1.93 (principal values −2.69, −1.69 and −1.42).", "The static permittivity is too unsure to count as a result. It rests on a polar vibration so soft, at 39 cm⁻¹, that a small error in the forces would change it by more than a fifth. As calculated, the static permittivity would be 34.2 along a, 57.3 along b and 25.0 along c, with a mean of 38.8.", "Optical vibrations at Γ, without the longitudinal shift, run from 14i to 1265 cm⁻¹, and number 69. The lowest one's kinetic energy is 80% Pb and 19% O, and the highest one's 55% O and 45% S. With the field that a long polar wave brings, the highest frequency in any direction is 1278 cm⁻¹."], "on_the_method": {"caveats": ["The static permittivity is too unsure to count as a result. It rests on a polar vibration so soft, at 39 cm⁻¹, that a small error in the forces would change it by more than a fifth."]}}, "run_times": {"this_calculation": ["Our DFT code, r²SCAN0 DFPT Γ-point phonons with their ground state (24 atoms, 12 k-points): 14 min on 16 vCPUs (AMD EPYC).", "Our DFT code, r²SCAN DFPT Γ-point phonons with their ground state, 2 runs (24 atoms): 83 s (12 k-points) and 3.3 min (36 k-points) on 16 vCPUs (AMD EPYC).", "Our DFT code, r²SCAN0 single point (24 atoms, 12 k-points): 23 s on 16 vCPUs (AMD EPYC).", "Our DFT code, r²SCAN0 DFPT permittivity and Born charges with their ground state (24 atoms, 12 k-points): 5.5 min on 16 vCPUs (AMD EPYC).", "Our DFT code, r²SCAN DFPT permittivity and Born charges with their ground state, 2 runs (24 atoms): 48 s (12 k-points) and 2.5 min (36 k-points, 144-point k-mesh for the field's response in a reduced basis) on 16 vCPUs.", "Together these used 7.5 vCPU-hours."]}}